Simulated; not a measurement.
{"formula": "TaRh2Ir8", "space_group": "C2/m", "property": "plasma frequency and Fermi velocity", "method": {"name": "r²SCAN", "program": "The DFT code and BoltzTraP2 26.3.1", "known_error": "In our tests on 28 metals, its plasma frequencies missed the measured ones by 13% in the median and were mostly too high, most of all in the magnets Fe and FeSn, at 1.7 and 2.6 times the measured."}, "notes": ["BoltzTraP2 interpolated the bands from 7676 irreducible k-points. The sums over the Fermi surface are at 300 K, without spin–orbit coupling. The plasma frequency is Drude's, unscreened. All electrons are taken to have one mean free path λ, which isn't calculated. Correlations that make electrons heavier are left out."], "values": {"plasma_frequency_eV": 4.66, "rms_fermi_velocity_1e5_m_per_s": 3.64, "resistivity_times_mean_free_path_1e-16_ohm_m2": 9.07, "lowest_plasma_frequency_eV": 4.57, "highest_plasma_frequency_eV": 4.74, "resistivity_times_mean_free_path_along_best_axis_1e-16_ohm_m2": 8.44, "resistivity_times_mean_free_path_along_worst_axis_1e-16_ohm_m2": 9.74}, "structure": {"cell": {"a": 13.91, "b": 3.861, "c": 6.108, "beta": 105.31}, "sites": [["Ta", "2a", 0, 0, 0], ["Rh", "4i", 0.2755, 0, 0.3647], ["Ir", "4i", 0.092, 0, 0.4509], ["Ir", "4i", 0.183, 0, 0.9129], ["Ir", "4i", 0.3645, 0, 0.8178], ["Ir", "4i", 0.4555, 0, 0.274]], "relaxed_in": "r²SCAN", "starting_structure": "a calculated one from the Alexandria database"}, "ground_state": {"method": "r²SCAN", "program": "dft", "energy_above_hull_meV_per_atom": 58, "magnetic_order": "none"}, "notes_on_the_results": {"notes": ["The plasma frequency is 4.74 eV along b, 4.67 at 2° from the normal to the bc plane and 4.57 at 2° from c, with a root mean square of 4.66. On their own k-mesh, these sums have 0.90 states per eV and atom at the Fermi level.", "The resistivity times λ is 8.44 × 10⁻¹⁶ Ω m² along b, 9.13 at 9° from the normal to the ab plane and 9.74 at 9° from a, with a harmonic mean of 9.07."]}, "run_times": {"this_property": ["r²SCAN single point with band energies, 18 runs (11 atoms, 336 k-points): from 15 s (bands at 128 k-points) to 48 s (bands at 959 k-points) on 16 vCPUs, summing to 7.5 min.", "BoltzTraP2, band interpolation and Boltzmann transport, 4 runs (11 atoms, 9 bands): from 3 s (128 irreducible k-points) to 32 s (2,799 irreducible k-points) on 4 vCPUs (AMD EPYC), summing to 44 s.", "BoltzTraP2, band interpolation and Boltzmann transport (11 atoms, 9 bands, 7,676 irreducible k-points): 2.5 min on 32 vCPUs (Intel Xeon).", "Together these used 3.4 vCPU-hours."]}}